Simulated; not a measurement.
{"title": "The residual resistivity of IrAl (CsCl type) with Si on sites of Al, 11.8 for each 100 of all its sites, which is 24% of its Al sites", "composition, at.%": {"Ir": 50.0, "Al": 38.2, "Si": 11.8}, "the perfect crystal": "IrAl (CsCl type), Pm-3m (221)", "series": ["The residual resistivity of IrAl (CsCl type) with Si on sites of Al", "The residual resistivity of IrAl (CsCl type) with defects, about 12 for each 100 of all the crystal's sites", "The residual resistivity of aluminides with Si on sites of Al, about 12 for each 100 of all the crystal's sites"], "method": "The Kubo–Greenwood formula, summed by our own script on the levels and velocities of plane-wave PAW DFT in VASP 6.6.1, in r²SCAN, PBEsol and LDA, all on structures that PBEsol relaxed at 400 eV on 2×2×2 k-points. Each method has one self-consistent run on each cell, on 8 other inequivalent k-points, at 400 eV, with a Gaussian smearing of 0.1 eV and the PBE PAW datasets Al, Si and Ir. The runs have no spin, and no moments were tried. A periodic cell conducts perfectly by itself, so each one's conductivity, as a mean over directions, was summed with an added scattering rate η of 0.1 to 0.5 eV (a Lorentzian's half width), and fitted to 1/(ρ + aη) + cη. The result is the cells' mean ρ, and the extrapolation is our own. The atoms are at rest, so it leaves out phonons, as well as grain boundaries, surfaces, spin–orbit coupling and localisation beyond the cell.", "structures found by": "Three supercells of different shapes each had 106 Ir and 106 Al sites. In each, 25 random Al atoms were replaced by Si. Each cell was shaken and relaxed on the learned potential PET-MAD, and PBEsol then relaxed its atoms and its cell. The disorder is frozen in, and wasn't annealed. We didn't calculate whether the crystal would hold so much, or would hold it in this form, so a real film may instead have other defects, clusters or a second phase.", "our tests": "We compared about 680 of our results with about 3 defects for each 100 sites, in PBEsol, with the dilute limit by another method and program, which they needn't match exactly. In hosts with ample carriers, about 530 defects with no spin gave a median of 0.99 times that limit, with four fifths between 0.78 and 1.22 times, and all between 0.3 and 2.5. Another 70 weak scatterers, whose limit is under 5 µΩ·cm, gave 0.8 to 2.3 times, and 34 that were run with spin 0.2 to 1.9. In semimetals and other hosts with few carriers, 46 gave 0.1 to 3.3 times. That leaves out the cases that we call unresolved and ten whose guests lay in another place, and no larger amount was compared. The functionals share these errors, so their spread is no bound on them.", "lab check": "This method narrowly passed its lab check on crystals. r²SCAN (or PBEsol, for three with moments) was off by a factor of 1.32 on average, where our limit for passing is 1.35, against the measured residual resistivities of 21 crystals with 2 to 26% of vacancies or solutes. It gave 0.6 to 1.3 times the measured value, but 3.5 times for one nitride whose perfect crystal is unstable. It put in the right order all ten pairs that differ only in amount, and whose measured values differ by over 20%. None had interstitials or exchanged atoms, and none was of NiAl, TiN, Ru, Mo, Rh or Ir.", "doubts": ["The perfect crystal should give zero, but gives 1.2 µΩ·cm in r²SCAN, 2.0 µΩ·cm in PBEsol and 2.2 µΩ·cm in LDA, as the fit can take low transitions between a crystal's own bands for scattering. This value may be too high by about as much.", "Some of these results are doubtful; see the notes after them."], "results": {"r²SCAN": {"the residual resistivity, in µΩ·cm": 7.9, "the same from each cell alone, µΩ·cm": [7.4, 5.9, 10.4], "the same from η of 0.2 to 0.6 eV, µΩ·cm": 10.2, "the same for the perfect crystal, which should give zero, µΩ·cm": 1.2, "states at the Fermi level, per eV and atom": 0.22, "the perfect crystal's states there": 0.18}, "PBEsol": {"the residual resistivity, in µΩ·cm": 8.1, "the same from each cell alone, µΩ·cm": [7.5, 6.3, 10.5], "the same from η of 0.2 to 0.6 eV, µΩ·cm": 10.4, "the same for the perfect crystal, which should give zero, µΩ·cm": 2.0, "states at the Fermi level, per eV and atom": 0.23, "the perfect crystal's states there": 0.19}, "LDA": {"the residual resistivity, in µΩ·cm": 8.1, "the same from each cell alone, µΩ·cm": [7.4, 6.5, 10.5], "the same from η of 0.2 to 0.6 eV, µΩ·cm": 10.3, "the same for the perfect crystal, which should give zero, µΩ·cm": 2.2, "states at the Fermi level, per eV and atom": 0.24, "the perfect crystal's states there": 0.19}}, "the methods' range, as % of their mean": 2, "the resistivity over the number of defects for each 100 of all the sites, µΩ·cm": {"r²SCAN": 0.67, "PBEsol": 0.69, "LDA": 0.69}, "the relaxed cells, in PBEsol": {"density, g/cm³": 13.6, "the perfect crystal's density, g/cm³": 13.6, "swelling over the perfect crystal with as many sites, % by volume (unsure by 0.5 points or more)": 0.0, "the largest principal strain of any cell against the perfect crystal, at equal volumes, % (unsure by up to 2 points)": 8.2, "rms move of the atoms from their sites, Å": 0.09, "shortest and typical distance from an atom of the first element to the nearest of the second, Å": {"Si–Si": [2.88, 3.02], "Si–Al": [2.77, 2.86], "Si–Ir": [2.43, 2.48], "Al–Al": [2.69, 2.81], "Al–Ir": [2.5, 2.57], "Ir–Ir": [2.76, 2.84]}}, "the first cell": {"vectors, Å": [[-0.004, -11.516, 5.76], [3.236, -5.757, -11.52], [16.134, 2.878, 2.869]], "atoms, Å": [["Al", 4.81, -10.16, -7.28], ["Al", 4.83, -15.83, -4.39], ["Al", 4.82, -13.01, -4.41], ["Al", 4.84, -10.04, -1.41], ["Al", 4.87, -10.07, 1.44], ["Al", 4.86, -10.02, 4.32], ["Al", 4.84, -7.18, -4.27], ["Al", 4.84, -7.23, -1.45], ["Al", 4.87, -7.21, 1.46], ["Al", 4.88, -7.16, 4.35], ["Al", 4.86, -4.28, -7.18], ["Al", 4.87, -4.29, 1.53], ["Al", 8.04, -10.07, -7.19], ["Al", 4.88, -12.97, 1.39], ["Al", 4.82, -1.43, 1.53], ["Al", 8.08, -15.82, -4.29], ["Al", 8.07, -12.92, -4.32], ["Al", 8.11, -12.93, -1.56], ["Al", 8.1, -10.17, -4.34], ["Al", 8.06, -10.12, -1.51], ["Al", 8.09, -10.05, 1.37], ["Al", 8.05, -7.24, -7.28], ["Al", 8.06, -7.21, -1.43], ["Al", 8.09, -7.2, 1.41], ["Al", 8.09, -7.18, 4.29], ["Al", 8.06, -4.33, -7.31], ["Al", 8.08, -4.34, -1.42], ["Al", 8.06, -4.36, 1.4], ["Al", 8.07, -1.47, -1.44], ["Al", 11.33, -7.15, -7.11], ["Al", 11.31, -4.32, -10.03], ["Al", 11.31, -13.02, -1.43], ["Al", 11.32, -9.98, -4.34], ["Al", 11.25, -10.05, 1.48], ["Al", 11.3, -10.1, 4.37], ["Al", 11.33, -7.17, -4.34], ["Al", 11.29, -7.15, -1.5], ["Al", 11.27, -7.19, 1.43], ["Al", 11.26, -7.22, 4.32], ["Al", 14.52, -13.0, -4.33], ["Al", 11.3, -4.35, -7.15], ["Al", 11.28, -4.41, -4.35], ["Al", 11.26, -4.32, -1.45], ["Al", 11.29, -4.28, 1.41], ["Al", 11.32, -4.3, 4.25], ["Al", 11.27, -1.42, -1.36], ["Al", 11.3, -1.43, 1.41], ["Al", 14.54, -7.19, -7.24], ["Al", 11.26, 1.41, 1.4], ["Al", 14.51, -12.93, -1.37], ["Al", 14.51, -10.08, -1.36], ["Al", 14.5, -10.11, 1.42], ["Al", 14.51, -10.09, 4.24], ["Al", 14.56, -7.16, -4.29], ["Al", 14.54, -7.2, -1.43], ["Al", 14.5, -7.22, 1.42], ["Al", 14.49, -7.2, 4.3], ["Al", 14.46, -7.19, 7.18], ["Al", 14.54, -4.3, -7.18], ["Al", 14.56, -4.25, -4.27], ["Al", 14.52, -4.29, -1.48], ["Al", 14.52, -4.38, 1.42], ["Al", 14.48, -4.39, 4.28], ["Al", 14.51, -1.43, -4.31], ["Al", 14.51, -1.49, -1.56], ["Al", 17.73, -4.26, -7.19], ["Al", 17.74, -12.98, -1.47], ["Al", 17.75, -10.02, 1.49], ["Al", 1.61, -12.91, 1.5], ["Al", 17.74, -7.2, -1.39], ["Al", 1.62, -10.07, -1.41], ["Al", 1.62, -10.09, 1.47], ["Al", 1.63, -10.1, 4.32], ["Al", 17.79, -4.31, -4.35], ["Al", 1.61, -7.17, -1.38], ["Al", 1.6, -7.17, 1.47], ["Al", 4.86, -12.98, -7.22], ["Al", 1.62, -4.24, -1.37], ["Al", 1.62, -4.33, 1.39], ["Al", 1.64, -1.47, -1.45], ["Al", 4.83, -7.24, -10.21], ["Si", 4.85, -12.96, -1.43], ["Si", 4.81, -10.08, -4.34], ["Si", 4.81, -7.22, -7.24], ["Si", 4.89, -4.31, -4.41], ["Si", 4.89, -4.4, -1.39], ["Si", 4.9, -1.38, -1.44], ["Si", 8.05, -10.07, 4.31], ["Si", 8.05, -7.31, -4.38], ["Si", 11.35, -12.95, -4.31], ["Si", 8.08, -4.33, -4.35], ["Si", 11.34, -10.05, -7.18], ["Si", 8.07, -12.91, 1.4], ["Si", 8.07, -1.43, 1.46], ["Si", 11.31, -10.04, -1.47], ["Si", 11.28, -1.46, -4.31], ["Si", 14.5, -10.07, -4.3], ["Si", 17.72, -10.15, -4.38], ["Si", 14.53, -1.51, 1.36], ["Si", 14.47, -1.44, 4.3], ["Si", 14.48, 1.52, 1.43], ["Si", 17.75, -10.06, -1.39], ["Si", 17.75, -7.15, -4.28], ["Si", 17.77, -4.37, -1.4], ["Si", 17.8, -1.44, -4.37], ["Si", 1.58, -4.18, -4.15], ["Ir", 19.09, -8.6, -5.74], ["Ir", 16.08, -8.64, 8.61], ["Ir", 3.03, -14.32, -5.73], ["Ir", 3.24, -14.37, -2.82], ["Ir", 3.17, -11.5, -5.76], ["Ir", 3.26, -11.53, -2.91], ["Ir", 3.31, -11.59, -0.03], ["Ir", 3.32, -11.59, 2.89], ["Ir", 3.21, -8.64, -8.66], ["Ir", 3.21, -8.65, -5.78], ["Ir", 3.25, -8.64, -2.93], ["Ir", 3.22, -8.65, -0.01], ["Ir", 3.25, -8.65, 2.88], ["Ir", 3.24, -5.74, -8.62], ["Ir", 3.37, -5.79, -5.78], ["Ir", 3.09, -5.75, -2.96], ["Ir", 3.31, -5.73, -0.04], ["Ir", 3.26, -5.77, 2.87], ["Ir", 3.08, -2.99, -5.7], ["Ir", 3.56, -2.97, -2.86], ["Ir", 3.41, -2.87, -0.05], ["Ir", 3.34, -0.02, -0.02], ["Ir", 6.52, -14.39, -5.75], ["Ir", 6.36, -14.36, -2.86], ["Ir", 6.37, -11.48, -5.74], ["Ir", 6.26, -11.5, -2.89], ["Ir", 6.52, -11.57, -0.02], ["Ir", 6.52, -11.53, 2.89], ["Ir", 6.33, -8.62, -8.64], ["Ir", 6.29, -8.61, -5.78], ["Ir", 6.5, -8.61, -2.95], ["Ir", 6.48, -8.65, -0.02], ["Ir", 6.53, -8.66, 2.89], ["Ir", 6.55, -8.62, 5.77], ["Ir", 6.31, -5.78, -8.61], ["Ir", 6.49, -5.76, -5.7], ["Ir", 6.38, -5.67, -2.89], ["Ir", 6.43, -5.75, -0.02], ["Ir", 6.53, -5.73, 2.9], ["Ir", 6.54, -2.89, -5.75], ["Ir", 6.59, -2.88, -2.95], ["Ir", 6.39, -2.86, -0.05], ["Ir", 6.6, -2.87, 2.87], ["Ir", 6.47, -0.01, -0.01], ["Ir", 9.75, -14.37, -2.9], ["Ir", 9.85, -11.5, -5.75], ["Ir", 9.9, -11.51, -2.88], ["Ir", 9.69, -11.56, 0.0], ["Ir", 9.62, -11.55, 2.85], ["Ir", 9.66, -8.63, -5.79], ["Ir", 9.65, -8.64, -2.92], ["Ir", 9.74, -8.67, -0.07], ["Ir", 9.63, -8.68, 2.89], ["Ir", 9.58, -8.64, 5.76], ["Ir", 9.76, -5.78, -8.66], ["Ir", 9.5, -5.78, -5.76], ["Ir", 9.52, -5.78, -2.96], ["Ir", 9.69, -5.76, -0.03], ["Ir", 9.65, -5.74, 2.89], ["Ir", 9.62, -2.89, -5.73], ["Ir", 9.62, -2.88, -2.93], ["Ir", 9.59, -2.85, 0.03], ["Ir", 9.59, -2.88, 2.89], ["Ir", 9.51, 0.01, -0.02], ["Ir", 12.91, -14.37, -2.89], ["Ir", 12.91, -11.5, -5.74], ["Ir", 12.93, -11.49, -2.89], ["Ir", 12.73, -11.52, 0.0], ["Ir", 12.82, -11.54, 2.87], ["Ir", 13.02, -8.67, -5.76], ["Ir", 12.95, -8.66, -2.89], ["Ir", 12.83, -8.66, -0.04], ["Ir", 12.87, -8.65, 2.87], ["Ir", 12.92, -8.65, 5.77], ["Ir", 12.92, -5.78, -8.67], ["Ir", 13.01, -5.75, -5.76], ["Ir", 12.95, -5.75, -2.89], ["Ir", 12.9, -5.76, -0.01], ["Ir", 12.86, -5.76, 2.88], ["Ir", 12.83, -5.72, 5.8], ["Ir", 12.87, -2.87, -5.73], ["Ir", 12.74, -2.87, -2.9], ["Ir", 12.98, -2.85, 0.0], ["Ir", 13.01, -2.83, 2.87], ["Ir", 13.08, 0.0, 0.05], ["Ir", 12.93, 0.01, 2.87], ["Ir", 16.12, -14.4, -2.88], ["Ir", 16.07, -11.46, -2.89], ["Ir", 16.31, -11.51, 0.0], ["Ir", 16.19, -11.55, 2.87], ["Ir", 16.13, -8.65, -5.74], ["Ir", 16.32, -8.67, -2.93], ["Ir", 16.18, -8.65, -0.03], ["Ir", 16.12, -8.63, 2.87], ["Ir", 16.06, -8.66, 5.78], ["Ir", 16.27, -5.8, -5.75], ["Ir", 16.24, -5.73, -2.88], ["Ir", 16.17, -5.72, -0.02], ["Ir", 16.14, -5.75, 2.89], ["Ir", 16.1, -5.73, 5.79], ["Ir", 16.18, -2.85, -5.7], ["Ir", 16.47, -2.84, -2.81], ["Ir", 16.15, -2.85, 0.0], ["Ir", 16.05, -2.83, 2.9], ["Ir", 16.07, -0.01, 0.0], ["Ir", 15.86, -0.01, 2.83]]}, "notes_on_the_results": {"doubts": ["In r²SCAN and PBEsol the cells differ so much that the value is over 15% unsure.", "In r²SCAN, PBEsol and LDA a higher range of η moves the value by over 20%.", "A cell changed its shape by 8%, which a film's surroundings might not allow. So it may no longer have the named structure."]}, "run_times": ["relaxations with the learned potential PET-MAD, and not DFT, 4 runs (212 atoms): 33 to 1,012 s each on 4 vCPUs (AMD EPYC).", "PBEsol relaxation, in VASP, 5 runs (212 atoms): 683 to 5,750 s each on 32 vCPUs (AMD EPYC, Intel Xeon).", "r²SCAN single point with optical matrix elements, in VASP, 6 runs (212 atoms): 1,649 to 2,785 s each on 32 vCPUs (AMD EPYC).", "PBEsol single point with optical matrix elements, in VASP, 6 runs (212 atoms): 1,143 to 1,671 s each on 32 vCPUs (AMD EPYC).", "LDA single point with optical matrix elements, in VASP, 6 runs (212 atoms): 776 to 2,419 s each on 32 vCPUs (AMD EPYC, Intel Xeon)."]}